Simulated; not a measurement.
{"formula": "Zr2Pt4Zn3", "space_group": "C2/m", "property": "Bader charges", "method": {"name": "r²SCAN, with Bader's analysis of the density", "program": "our DFT code", "known_error": "In our tests on over 100 crystals, our DFT code's and VASP's mean charges of an element differed by 0.01 e in the median, and by about 0.3 e at most, in perchlorates, where our DFT code's match a calculation with all the electrons."}, "notes": ["Sites are numbered by element in the order of the structure's list, and are given only where an element's atoms differ by 0.05 e or more.", "A Bader charge is not an oxidation state: in a salt it's usually smaller, and in an alloy it also counts how the atoms share the space.", "Our own script averages the atoms' charges, and gives any maximum of the density on a bond between two like atoms of a non-metal or metalloid to those atoms.", "Electrons between the atoms, as in an electride, count as an atom's unless the density has a maximum there.", "The values leave out spin–orbit coupling."], "values": {"mean_charges_e": {"Zr": 1.79, "Pt": -1.11, "Zn": 0.28}, "charges_of_unlike_sites_e": {"Pt1": -1.14, "Pt2": -1.07, "Zn1": 0.38, "Zn2": 0.23}, "mean_basin_volumes_Å3": {"Zr": 12.4, "Pt": 20.5, "Zn": 12.3}}, "structure": {"cell": {"a": 8.78, "b": 4.077, "c": 8.451, "beta": 108.3}, "sites": [["Zr", "4i", 0.3158, 0, 0.7738], ["Pt", "4i", 0.0296, 0, 0.3384], ["Pt", "4i", 0.3444, 0, 0.1102], ["Zn", "2a", 0, 0, 0], ["Zn", "4i", 0.3528, 0, 0.4431]], "relaxed_in": "r²SCAN", "starting_structure": "a calculated one from the Alexandria database"}, "ground_state": {"method": "r²SCAN", "program": "our DFT code", "energy_above_hull_meV_per_atom": 53, "magnetic_order": "none"}, "run_times": {"this_property": ["Our DFT code, r²SCAN single point with Bader charges (9 atoms, 576 k-points): 14 s on 16 vCPUs (AMD EPYC)."]}}